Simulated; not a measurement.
{"formula": "C12H26N2O10", "space_group": "P-1", "property": "band gap under pressure", "method": {"name": "r²SCAN+rVV10, from cells of slightly less and more volume with the shape and atoms relaxed, at 0 K", "program": "dft", "known_error": "In our tests of r²SCAN on nine mostly stiff crystals without moments, the gap's dE/d ln V was on average 1.0 eV from the measured one and its dE/dP 7 meV per GPa, though a soft crystal's error per GPa can be many times that."}, "notes": ["Its molecules, chains or layers are only weakly bound to one another, so the modulus, and any slope per GPa, is rough.", "The remaining notes are on the crystal's structure and ground state.", "The gap in r²SCAN+rVV10 is typically 20 to 30% too narrow, by our tests."], "caution": "Some of these results are doubtful; see the notes after them.", "values": {"gap_slope_with_pressure_meV_per_GPa": -36.0, "gap_slope_with_log_volume_eV": 0.55, "least_direct_gap_slope_with_log_volume_eV": 0.44, "hydrostatic_bulk_modulus_GPa": 15.4}, "structure": {"cell": {"a": 5.628, "b": 8.086, "c": 9.056, "alpha": 87.4, "beta": 73.59, "gamma": 83.38}, "sites": [["C", "2i", 0.0851, 0.2578, 0.4169], ["C", "2i", 0.1155, 0.4463, 0.0075], ["C", "2i", 0.1154, 0.9491, 0.0114], ["C", "2i", 0.167, 0.7047, 0.4697], ["C", "2i", 0.2727, 0.3662, 0.858], ["C", "2i", 0.2933, 0.8843, 0.8625], ["H", "2i", 0.0671, 0.8445, 0.0911], ["H", "2i", 0.0765, 0.1671, 0.334], ["H", "2i", 0.066, 0.3479, 0.0942], ["H", "2i", 0.1501, 0.3699, 0.3552], ["H", "2i", 0.1552, 0.6226, 0.3796], ["H", "2i", 0.2175, 0.0232, 0.0659], ["H", "2i", 0.2341, 0.5187, 0.051], ["H", "2i", 0.2203, 0.074, 0.5477], ["H", "2i", 0.2822, 0.2634, 0.5821], ["H", "2i", 0.2918, 0.639, 0.5321], ["H", "2i", 0.3676, 0.827, 0.3004], ["H", "2i", 0.4444, 0.1584, 0.4189], ["H", "2i", 0.5014, 0.7621, 0.9867], ["O", "2i", 0.2171, 0.3998, 0.736], ["O", "2i", 0.2532, 0.8563, 0.4023], ["O", "2i", 0.2636, 0.9235, 0.7359], ["O", "2i", 0.4602, 0.2631, 0.8673], ["O", "2i", 0.4858, 0.7819, 0.8728], ["N", "2i", 0.2711, 0.1849, 0.4965]], "relaxed_in": "r²SCAN+rVV10", "starting_structure": "a measured one from the Crystallography Open Database"}, "ground_state": {"method": "r²SCAN+rVV10", "program": "dft", "energy_above_hull_meV_per_atom": 107, "band_gap_eV": 5.12, "magnetic_order": "none"}, "notes_on_the_results": {"notes": ["With 2% less and more volume (steps of 0.02 in ln V), and the shape and atoms relaxed, the pressure changes by +0.34 and −0.28 GPa, which is a bulk modulus of 15.4 GPa. Each 1% of volume changes a by 0.38%, b by 0.56% and c by 0.17%, and the angles too.", "The r²SCAN+rVV10 gap changes by −12 meV when squeezed and by +10 meV when stretched, so dE/d ln V is 0.55 eV and dE/dP is −36.0 meV per GPa.", "The least direct gap changes by −8 meV when squeezed and by +10 meV when stretched, so its dE/d ln V is 0.44 eV and its dE/dP is −28.4 meV per GPa.", "A slope of under 1 eV in the volume is within the method's error, so even its sign is unsure."]}, "run_times": {"this_property": ["r²SCAN+rVV10 relaxation in a fixed cell, 11 runs (50 atoms, 112 k-points): from 23 s (1 step) to 95 s (8 steps) on 16 vCPUs, summing to 13 min.", "r²SCAN+rVV10 single point with band energies, 3 runs (50 atoms): from 9 s (24 k-points, bands at 76 k-points) to 30 s (32 k-points, bands at 76 k-points) on 16 vCPUs, summing to 57 s.", "Together these used 3.7 vCPU-hours."]}}